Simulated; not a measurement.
{"formula": "GeSi", "crystal": "ordered SiGe", "space_group": "F-43m", "property": "how much a point defect lowers the lattice thermal conductivity", "of": {"defect": "Al between the atoms", "charge": 1, "unpaired_electrons": 0, "masses_amu": {"Al": 27.0}, "1e20_per_cm3_as_percent_of_the_atoms": 0.21}, "series": ["Defects between the atoms in ordered SiGe, at a charge of +1, as scatterers of heat", "Al between the atoms in ordered SiGe, at each charge, as a scatterer of heat", "Al between the atoms in different crystals, at a charge of +1, as a scatterer of heat"], "method": {"programs": "VASP 6.6.1 for the forces, phono3py 4.13 for three-phonon scattering and the Boltzmann equation, FourPhonon 1.3 for four-phonon scattering, and our own scripts for the sum over the three lowest branches, isotope scattering (by Tamura's formula), relaxations, force constants and T-matrix", "steps": ["The defect's spin and starting structure were taken from a separate search of ours in VASP, among several structures. By that search's energies in r²SCAN, set against HSE06's band edges, this is its stable charge for Fermi levels from 0 to 1.07 eV above the valence-band top, in a gap of 1.09 eV.", "It was relaxed in r²SCAN in supercells of 64 and 216 sites, and from r²SCAN's structure in HSE06 and in PBEsol in 64, each at that method's own lattice constants, in a uniform background charge. Since one k-point can distort a defect in the small supercell, r²SCAN relaxed it there with 4 symmetric ones, and the force that one alone then leaves was taken out of the other two methods' relaxations. Its distances and stretching constants are given for the large supercell in r²SCAN, and for the small one in the other two.", "In each of those, force constants were calculated for the guest and its first neighbours, and for any far-moved or spin-bearing atoms and their neighbours, by moves of ±0.02 Å, with symmetry used for equivalent atoms. HSE06 and PBEsol take the change from the small supercell to the large one from r²SCAN. Further out, to about 11 Å, the change in the force constants comes from the defect's strain and the pure crystal's third-order constants.", "Each phonon's rate of scattering is the T-matrix's, which holds to all orders for one defect in an endless crystal (after Mingo and others, 2010). It's averaged over the defect's orientations, multiplied by the concentration, and added to the phonon's other rates. A rate that is given for a frequency is a weighted mean over the phonons within about 12% of it, each scaled to it as the fourth power (or within about 20% and as the square, for the pure crystal's). So near a sharp resonance it can be far from the rate at that very frequency. Mass and bonds interfere, so their separate parts don't add up to the whole. A resonance here is a frequency at which one scattering channel's phase shift rises through an odd multiple of π/2, where that channel scatters as strongly as it can. It may be sharp or very broad, and is counted only if the shift goes on by at least 0.1π before it falls back. The shifts are found with the crystal's spectrum smoothed over about 0.2% of its highest frequency, so a resonance that needs a sharper feature of that spectrum, such as a flat band's edge, isn't counted. In 200 tests on coarser grids of frequencies and wavevectors, 96% gave the same result within 3%. In the others the lowest resonance moved by up to 60%, or was found on only one grid.", "The pure crystal was relaxed in each method, at 0 K and with no thermal expansion. HSE06's was relaxed in r²SCAN with the hybrid's change in the forces and stress added, as found in a supercell of 64 atoms.", "Its harmonic force constants come from moving each atom by ±0.02 Å, in r²SCAN in a supercell of 216 atoms. HSE06's and PBEsol's are those, plus the method's own difference from r²SCAN in 64 atoms. Each supercell has one k-point, away from Γ, and a cutoff of 420 eV. The host's Ge has its d shell in the PAW core. The dipoles' long-range part has VASP's Born charges in PBEsol, and the electronic permittivity in r²SCAN from our DFT code.", "Its third- and fourth-order constants were fitted to the forces in small, randomly shaken supercells, in r²SCAN and in PBEsol. HSE06 has no fit of its own. It takes r²SCAN's, with the third order multiplied by 1.01, the ratio of the two methods' cubic forces in one shaken supercell.", "The conductivity is the lattice's alone, with three-phonon, four-phonon and natural isotope scattering, and is a mean over directions unless one is named. Relaxation times were summed over a mesh of 29,791 wavevectors, except in the three lowest branches, which our own script summed over 6,000 distinct ones that crowd towards Γ. There the three- and four-phonon rates are interpolated, with the three-phonon ones near Γ calculated on meshes two and four times as fine. For longer waves than were calculated, both are taken to fall as the square of the frequency. What the full solution of the Boltzmann equation adds to the relaxation times' result was taken from a mesh of 9,261 wavevectors, and the tunnelling between branches was added."], "known_error": "This method missed our pass mark against measurements at 300 K. For 11 impurities that give few free carriers, r²SCAN's added thermal resistivity is typically off by a factor of 1.6, either way, where the mark was 1.5. The worst three are off by 2.5 to 3, and the conductivity itself typically by 22%. Of 21 pairs of their samples that differ clearly, 15 are in the right order. A twelfth impurity gave no result. No interstitial is in that check. It's much worse for dopants that give free carriers. For five in Si, 3C-SiC and GaN, the measured added resistivity is typically four times r²SCAN's, and can be far more, probably because the carriers' own scattering is left out. So these values aren't those of a crystal with that many free carriers. The change in the force constants is cut off beyond the nearest atoms, in every method alike. Against r²SCAN's own forces for a frozen sound wave, on ten dopants, that put the bonds' part of the scattering off by about 10% in the middle of the acoustic band, and by a typical factor of 1.5 (2.7 at worst) at the lowest frequencies tested, either way. Against published calculations of 12 defects, r²SCAN's added resistivity is within 40% for nine. For three shallow dopants it's about two to four times smaller than theirs, which we haven't explained."}, "results": {"r²SCAN": {"mean_conductivity_at_300_K_without_free_carriers_W_per_m_K": {"pure": 128, "1e17 per cm³": 128, "1e18 per cm³": 126, "1e19 per cm³": 114, "1e20 per cm³": 71.1, "1e21 per cm³": 30.6}, "defects_per_cm3_that_lower_it_by": {"a tenth": 8.8e+18, "half": 1.4e+20}, "with_1e20_defects_per_cm3": {"fall_at_300_K_percent": 44, "added_thermal_resistivity_at_300_K_m_K_per_kW": 6.2, "conductivity_at_300_K_with_part_of_the_scattering_W_per_m_K": {"the change of the bonds alone, as if the guest had no mass": 81.2}, "other_conductivities_W_per_m_K": {"at 200 K": {"pure": 194, "with_defects": 103}, "at 400 K": {"pure": 95.0, "with_defects": 56.2}, "at 600 K": {"pure": 61.1, "with_defects": 40.4}, "with boundaries that limit free paths to 20 nm, at 300 K": {"pure": 10.5, "with_defects": 8.15}, "with boundaries that limit free paths to 100 nm, at 300 K": {"pure": 29.5, "with_defects": 17.8}, "with boundaries that limit free paths to 1000 nm, at 300 K": {"pure": 73.1, "with_defects": 37.2}}, "below_which_half_of_the_heat_is_carried_by_relaxation_times_at_300_K": {"frequency_THz": {"pure": 2.1}, "free_path_nm": {"pure": 780}}, "mean_scattering_rates_of_phonons_at_300_K_per_ns": {"0.5 THz": {"by_the_defects": 0.0076, "by_their_bonds_alone": 0.006, "in_the_pure_crystal": 0.74}, "1 THz": {"by_the_defects": 0.13, "by_their_bonds_alone": 0.091, "in_the_pure_crystal": 1.9}, "1.5 THz": {"by_the_defects": 0.93, "by_their_bonds_alone": 0.52, "in_the_pure_crystal": 2.6}, "2 THz": {"by_the_defects": 6.7, "by_their_bonds_alone": 3.0, "in_the_pure_crystal": 4.0}, "3 THz": {"by_the_defects": 50, "by_their_bonds_alone": 39, "in_the_pure_crystal": 22}, "4 THz": {"by_the_defects": 45, "by_their_bonds_alone": 43, "in_the_pure_crystal": 33}}}, "lowest_resonance": "none up to 4.8 THz, below which over 90% of the pure crystal's heat is carried", "the_guest's_neighbours": [{"to": "4 Si", "distance_Å": 2.5, "stretching_constant_eV_per_Å2": 4.7}, {"to": "6 Ge", "distance_Å": 2.84, "stretching_constant_eV_per_Å2": 1.8}], "principal_stiffnesses_against_moving_that_atom_alone_eV_per_Å2": {"Al": [7.4, 7.4, 7.4]}}, "HSE06": {"mean_conductivity_at_300_K_without_free_carriers_W_per_m_K": {"pure": 133, "1e17 per cm³": 133, "1e18 per cm³": 132, "1e19 per cm³": 118, "1e20 per cm³": 74.6, "1e21 per cm³": 33.1}, "defects_per_cm3_that_lower_it_by": {"a tenth": 8.7e+18, "half": 1.4e+20}, "with_1e20_defects_per_cm3": {"fall_at_300_K_percent": 44, "added_thermal_resistivity_at_300_K_m_K_per_kW": 5.9, "conductivity_at_300_K_with_part_of_the_scattering_W_per_m_K": {"the change of the bonds alone, as if the guest had no mass": 84.7}, "other_conductivities_W_per_m_K": {"at 200 K": {"pure": 203, "with_defects": 109}, "at 400 K": {"pure": 99.5, "with_defects": 58.8}, "at 600 K": {"pure": 64.4, "with_defects": 42.3}, "with boundaries that limit free paths to 20 nm, at 300 K": {"pure": 10.7, "with_defects": 8.28}, "with boundaries that limit free paths to 100 nm, at 300 K": {"pure": 30.5, "with_defects": 18.0}, "with boundaries that limit free paths to 1000 nm, at 300 K": {"pure": 75.5, "with_defects": 37.9}}, "below_which_half_of_the_heat_is_carried_by_relaxation_times_at_300_K": {"frequency_THz": {"pure": 2.2}, "free_path_nm": {"pure": 810}}, "mean_scattering_rates_of_phonons_at_300_K_per_ns": {"0.5 THz": {"by_the_defects": 0.0069, "by_their_bonds_alone": 0.0053, "in_the_pure_crystal": 0.68}, "1 THz": {"by_the_defects": 0.12, "by_their_bonds_alone": 0.083, "in_the_pure_crystal": 1.9}, "1.5 THz": {"by_the_defects": 0.85, "by_their_bonds_alone": 0.48, "in_the_pure_crystal": 2.6}, "2 THz": {"by_the_defects": 5.9, "by_their_bonds_alone": 2.7, "in_the_pure_crystal": 3.8}, "3 THz": {"by_the_defects": 50, "by_their_bonds_alone": 39, "in_the_pure_crystal": 22}, "4 THz": {"by_the_defects": 50, "by_their_bonds_alone": 49, "in_the_pure_crystal": 30}}}, "lowest_resonance": "none up to 4.9 THz, below which over 90% of the pure crystal's heat is carried", "the_guest's_neighbours": [{"to": "4 Si", "distance_Å": 2.5, "stretching_constant_eV_per_Å2": 4.8}, {"to": "6 Ge", "distance_Å": 2.83, "stretching_constant_eV_per_Å2": 2.0}], "principal_stiffnesses_against_moving_that_atom_alone_eV_per_Å2": {"Al": [7.4, 7.4, 7.4]}}, "PBEsol": {"mean_conductivity_at_300_K_without_free_carriers_W_per_m_K": {"pure": 107, "1e17 per cm³": 107, "1e18 per cm³": 106, "1e19 per cm³": 96.3, "1e20 per cm³": 61.3, "1e21 per cm³": 27.2}, "defects_per_cm3_that_lower_it_by": {"a tenth": 9.7e+18, "half": 1.5e+20}, "with_1e20_defects_per_cm3": {"fall_at_300_K_percent": 43, "added_thermal_resistivity_at_300_K_m_K_per_kW": 7.0, "conductivity_at_300_K_with_part_of_the_scattering_W_per_m_K": {"the change of the bonds alone, as if the guest had no mass": 69.0}, "other_conductivities_W_per_m_K": {"at 200 K": {"pure": 168, "with_defects": 89.7}, "at 400 K": {"pure": 77.5, "with_defects": 47.7}, "at 600 K": {"pure": 48.1, "with_defects": 33.5}, "with boundaries that limit free paths to 20 nm, at 300 K": {"pure": 9.7, "with_defects": 7.41}, "with boundaries that limit free paths to 100 nm, at 300 K": {"pure": 26.1, "with_defects": 15.5}, "with boundaries that limit free paths to 1000 nm, at 300 K": {"pure": 61.0, "with_defects": 31.5}}, "below_which_half_of_the_heat_is_carried_by_relaxation_times_at_300_K": {"frequency_THz": {"pure": 1.9}, "free_path_nm": {"pure": 840}}, "mean_scattering_rates_of_phonons_at_300_K_per_ns": {"0.5 THz": {"by_the_defects": 0.011, "by_their_bonds_alone": 0.009, "in_the_pure_crystal": 0.9}, "1 THz": {"by_the_defects": 0.2, "by_their_bonds_alone": 0.14, "in_the_pure_crystal": 2.1}, "1.5 THz": {"by_the_defects": 1.6, "by_their_bonds_alone": 0.92, "in_the_pure_crystal": 2.7}, "2 THz": {"by_the_defects": 23, "by_their_bonds_alone": 11, "in_the_pure_crystal": 7.5}, "3 THz": {"by_the_defects": 57, "by_their_bonds_alone": 55, "in_the_pure_crystal": 34}, "4 THz": {"by_the_defects": 43, "by_their_bonds_alone": 43, "in_the_pure_crystal": 35}}}, "lowest_resonance": "none up to 4.4 THz, below which over 90% of the pure crystal's heat is carried", "the_guest's_neighbours": [{"to": "4 Si", "distance_Å": 2.51, "stretching_constant_eV_per_Å2": 4.5}, {"to": "6 Ge", "distance_Å": 2.84, "stretching_constant_eV_per_Å2": 1.9}], "principal_stiffnesses_against_moving_that_atom_alone_eV_per_Å2": {"Al": [7.2, 7.2, 7.2]}}}, "agreement": "At 300 K, 1e20 of these defects per cm³ lower the mean conductivity by 44% in r²SCAN, 44% in HSE06 and 43% in PBEsol. So the methods agree closely on the added resistivity, whose largest value is 1.18 times the smallest. None of them has a resonance in the range that was searched.", "structure": {"host": {"cell_in_Å": {"r²SCAN": {"a": 5.553}, "HSE06": {"a": 5.546}, "PBEsol": {"a": 5.56}}, "sites_in_r²SCAN": [["Ge", "4a", 0.0, 0.0, 0.0], ["Si", "4c", 0.25, 0.25, 0.25]], "starting_structure": "a calculated one from the Materials Project"}, "the_guest's_place_in_r²SCAN_as_fractions_of_the_cell": [0.499, 0.999, 0.001], "nearby_atoms_in_r²SCAN_in_Å_from_the_guest_with_x_along_a_and_y_in_the_plane_of_a_and_b": [["Al", 0.0, 0.0, 0.0], ["Si", -1.44, 1.45, 1.44], ["Si", 1.45, -1.44, 1.44], ["Si", -1.44, -1.44, -1.45], ["Si", 1.45, 1.45, -1.45], ["Ge", -2.84, 0.01, -0.01], ["Ge", 0.01, 0.01, 2.84], ["Ge", 0.01, -2.84, -0.01], ["Ge", 0.0, 2.85, 0.0], ["Ge", 2.85, 0.0, 0.0], ["Ge", 0.0, 0.0, -2.85]]}, "notes": {"on all the methods": ["These values are for this defect alone, spread at random, with no clusters or precipitates. The higher concentrations may be far more than the crystal can dissolve.", "A charged defect comes with free carriers or with other defects that balance its charge, and their own scattering is left out, as is any heat that carriers conduct. For a shallow dopant, the free carriers can scatter more than the dopant does.", "Spin–orbit coupling is left out.", "In r²SCAN, the added resistivity at 1e20 per cm³ changes by 1% without the finest mesh of wavevectors, by relaxation times.", "In the small supercell, one k-point leaves a force of up to 0.19 eV/Å in r²SCAN on the structure that was relaxed with several. So the defect feels its periodic images strongly there, and the other methods' differences from r²SCAN are less sure.", "The real material's atoms are disordered, which scatters phonons strongly. This ordered model conducts much better, so a defect lowers its conductivity by a larger share.", "The pure crystal's own force constants and scattering rates were calculated once beforehand, in 105 core-hours, which the runs below leave out.", "VASP prints its BRMIX warning once in a charged cell's first, rough run, since that starts from neutral atoms' density. That one is harmless."]}, "run_times": ["r²SCAN relaxation in VASP, 2 runs (65 to 217 atoms): 307 to 557 s each on 32 vCPUs (AMD EPYC).", "r²SCAN relaxation in VASP (65 atoms): 58 s on 16 vCPUs (AMD EPYC).", "r²SCAN force constants in VASP (65 atoms): 546 s on 16 vCPUs (Intel Xeon).", "the change in the force constants, and the supercell's stability, 4 runs: 1 to 3 s each on 4 vCPUs (AMD EPYC).", "r²SCAN force constants in VASP, 3 runs (217 atoms): 880 to 1,709 s each on 32 vCPUs (AMD EPYC, Intel Xeon).", "the T-matrix, and the Boltzmann equation in phono3py, 3 runs: 289 to 407 s each on 16 vCPUs (Intel Xeon).", "the scattering's phase shifts, for any resonances, 3 runs: 77 to 96 s each on 16 vCPUs (AMD EPYC).", "HSE06 relaxation in VASP (65 atoms): 467 s on 16 vCPUs (Intel Xeon).", "HSE06 force constants in VASP (65 atoms): 2,069 s on 16 vCPUs (AMD EPYC).", "PBEsol relaxation in VASP (65 atoms): 65 s on 16 vCPUs (AMD EPYC).", "PBEsol force constants in VASP (65 atoms): 210 s on 16 vCPUs (Intel Xeon)."]}